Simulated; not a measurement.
{"formula": "Ti8SnBi2", "space_group": "C2/m", "property": "Mössbauer parameters", "of": {"nucleus": "119Sn"}, "method": {"name": "r²SCAN", "program": "dft", "known_error": "In our tests its isomer shifts missed 27 measured ones by 0.12 mm/s on average, and its splittings were typically a quarter off, and too large for tin(II)."}, "notes": ["The parameters are for atoms at rest. Velocities are for the γ ray of 23.87 keV. The splitting has the sign of eQVzz, for the excited level's tabulated quadrupole moment Q of −132 mb (Stone, IAEA, INDC(NDS)-0833, 2021).", "The hyperfine field rests on the calculated magnetic order, leaves out its orbital and dipolar parts, and isn't given as a value. At Sb in Pd₂MnSb it was 15% too large (Phys. Rev. C 13, OSTI 7362589).", "The isomer shift is against CaSnO₃ or SnO₂, from the density at the nucleus by a straight line that is fitted to the measured shifts of 27 sites. How well it ranks similar crystals hasn't been tested.", "Spin–orbit coupling is left out, which can move the gradients at and beside Sn and Bi. In our tests it moved some heavy elements' by next to nothing, and Bi's in Bi₂Se₃ by over half.", "The gradients are those of the magnetic state, whose order, uneven filling of the orbitals or slight distortion can give a site a gradient or an asymmetry that the structure's symmetry forbids.", "Where the asymmetry is near 1, the signs and Vzz's axis say little.", "The remaining notes are on the crystal's structure and ground state.", "r²SCAN can give a metal moments that are too large, or that the real one lacks, and can choose the wrong order."], "values": {"sites": {"Sn": {"isomer_shift_mm_per_s": 1.5, "quadrupole_splitting_mm_per_s": 0.37, "Vzz_1e21_V_per_m2": -3.93, "asymmetry": 0.95, "Vzz_axis": "at 14° to its shortest bond (to Ti)", "contact_hyperfine_field_T": null}}}, "structure": {"cell": {"a": 14.146, "b": 4.665, "c": 7.182, "beta": 118.45}, "sites": [["Ti", "4i", 0.0858, 0, 0.445], ["Ti", "4i", 0.1761, 0, 0.8944], ["Ti", "4i", 0.3555, 0, 0.8127], ["Ti", "4i", 0.4685, 0, 0.252], ["Sn", "2a", 0, 0, 0], ["Bi", "4i", 0.2938, 0, 0.3538]], "relaxed_in": "r²SCAN", "starting_structure": "a calculated one from the Alexandria database"}, "ground_state": {"method": "r²SCAN", "program": "dft", "energy_above_hull_meV_per_atom": 47, "magnetic_order": "antiferromagnetic"}, "notes_on_the_results": {"notes": ["At Sn the calculation gives a contact hyperfine field of zero.", "By Löwdin's projections, Sn's valence shell holds 1.38 s and 3.35 p electrons, of which the p orbital along the axis of Vzz holds 1.14 electrons, and the two across it 1.10 each on average. These counts move charge from anions to cations, so they compare only between sites with like neighbours, and to about 0.03 electron. In our tests an imbalance of under 0.2 electron followed the gradient poorly. In a few test crystals an s electron was worth about +3.6 mm/s of shift, and a p electron −0.4."]}, "run_times": {"this_property": ["r²SCAN single point with electric field gradients, 2 runs (22 atoms, spin-polarised): 2.1 min (210 k-points) and 4.2 min (448 k-points) on 16 vCPUs (AMD EPYC).", "r²SCAN single point (22 atoms, 210 k-points, spin-polarised): 2.0 min on 16 vCPUs (AMD EPYC).", "Together these used 2.2 vCPU-hours."]}}